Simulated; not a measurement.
{"formula": "Ca2B2O5", "space_group": "P2_1/c", "property": "dielectric response", "method": {"name": "r²SCAN perturbation theory, at 0 K", "program": "dft", "known_error": "In our tests against measurements, in r²SCAN, electronic permittivities of main-group and closed-shell compounds were typically 4% too high (65 crystals), and static ones under 20 were 4% off (85, mostly measured at room temperature)."}, "notes": ["The indices and the reflectance, at normal incidence, hold well below the gap and above the vibrations, and the polarisability is by Clausius and Mossotti's relation. A single permittivity is a mean over directions, and the single index and the reflectance follow from the mean electronic permittivity. The principal indices are listed lowest first, and the birefringence is their spread.", "Tensors have x along a and y in the plane of a and b, and a Born tensor is that of the atom at its site's listed position, with a row for each direction of the field. An element's sites are numbered in the structure's order.", "The listed frequencies are harmonic, at Γ and transverse, with each degenerate set given once. Stability away from Γ wasn't calculated.", "The remaining notes are on the crystal's structure and ground state.", "The gap in r²SCAN is typically 20 to 30% too narrow, by our tests."], "caution": "The crystal's structure or ground state is in some doubt; see the notes after the results.", "structure": {"cell": {"a": 7.188, "b": 5.171, "c": 11.499, "beta": 93.23}, "sites": [["Ca", "4e", 0.119, 0.0621, 0.3673], ["Ca", "4e", 0.3756, 0.6, 0.1656], ["B", "4e", 0.1626, 0.0608, 0.0886], ["B", "4e", 0.3449, 0.5762, 0.4042], ["O", "4e", 0.0914, 0.5824, 0.6747], ["O", "4e", 0.1439, 0.1805, 0.5712], ["O", "4e", 0.2702, 0.5954, 0.5147], ["O", "4e", 0.3546, 0.1473, 0.8441], ["O", "4e", 0.3932, 0.695, 0.857]], "relaxed_in": "r²SCAN", "starting_structure": "a measured one from the Crystallography Open Database"}, "values": {"static_permittivity": 7.62, "electronic_permittivity": 2.8, "ionic_permittivity": 4.83, "refractive_index": 1.67, "principal_refractive_indices": [1.61, 1.699, 1.706], "birefringence": 0.096, "reflectance_below_the_gap": 0.063, "electronic_polarisability_Å3_per_formula_unit": 9.54, "static_permittivity_tensor": [[7.2, 0, -0.29], [0, 8.15, 0], [-0.29, 0, 7.52]], "electronic_permittivity_tensor": [[2.67, 0, -0.13], [0, 2.91, 0], [-0.13, 0, 2.81]], "born_charges_e": [{"site": "Ca1", "mean": 2.39, "tensor": [[2.38, -0.03, -0.06], [0.02, 2.44, 0.03], [-0.05, 0.13, 2.34]]}, {"site": "Ca2", "mean": 2.38, "tensor": [[2.35, -0.06, 0.05], [-0.04, 2.48, -0.03], [0.05, -0.08, 2.32]]}, {"site": "B1", "mean": 2.08, "tensor": [[1.43, -0.27, -0.91], [-0.2, 2.77, -0.34], [-0.97, -0.19, 2.04]]}, {"site": "B2", "mean": 2.09, "tensor": [[1.15, 0.18, -0.78], [0.27, 2.67, -0.03], [-0.78, 0.12, 2.45]]}, {"site": "O1", "mean": -1.8, "tensor": [[-1.53, 0.26, 0.33], [0.21, -1.8, -0.29], [0.35, -0.32, -2.06]]}, {"site": "O2", "mean": -1.79, "tensor": [[-1.38, -0.14, 0.03], [-0.12, -2.49, -0.09], [0.05, -0.09, -1.5]]}, {"site": "O3", "mean": -1.75, "tensor": [[-1.42, -0.34, 0.87], [-0.37, -1.44, 0.23], [0.89, 0.2, -2.38]]}, {"site": "O4", "mean": -1.79, "tensor": [[-1.47, 0, 0.22], [-0.03, -2.27, 0.28], [0.21, 0.33, -1.61]]}, {"site": "O5", "mean": -1.82, "tensor": [[-1.52, 0.32, 0.25], [0.31, -2.35, -0.27], [0.24, -0.31, -1.59]]}], "infrared_active_frequencies_cm-1": [94, 105, 122, 141, 157, 176, 185, 188, 196, 209, 209, 221, 239, 243, 252, 261, 264, 274, 279, 286, 290, 296, 299, 308, 315, 349, 355, 449, 455, 477, 480, 619, 621, 663, 669, 712, 715, 724, 729, 810, 811, 1021, 1023, 1144, 1199, 1274, 1313, 1349, 1355, 1386, 1389], "permittivity_that_each_adds": [0.06, 0.02, 0.19, 0.17, 0.14, 0.01, 0.06, 0.51, 0.0, 0.06, 0.01, 0.0, 0.04, 0.39, 0.05, 0.14, 0.6, 0.02, 0.34, 0.29, 0.35, 0.16, 0.04, 0.24, 0.14, 0.03, 0.07, 0.0, 0.0, 0.01, 0.0, 0.07, 0.0, 0.0, 0.02, 0.1, 0.0, 0.0, 0.0, 0.0, 0.0, 0.02, 0.0, 0.18, 0.04, 0.04, 0.05, 0.01, 0.01, 0.01, 0.11], "other_optical_frequencies_cm-1": [81, 81, 97, 109, 131, 137, 147, 163, 170, 176, 179, 180, 216, 219, 231, 236, 246, 252, 255, 259, 260, 271, 279, 293, 299, 306, 307, 316, 327, 344, 451, 467, 472, 498, 617, 621, 659, 662, 730, 731, 762, 762, 804, 813, 1021, 1023, 1152, 1158, 1273, 1276, 1351, 1359, 1363, 1377], "highest_polar_longitudinal_frequency_cm-1": 1503}, "ground_state": {"method": "r²SCAN", "program": "dft", "energy_above_hull_meV_per_atom": 5, "magnetic_order": "none"}, "notes_on_the_results": {"notes": ["Of the 4.83 that the ions add to the mean permittivity, 0.60 comes from the vibration at 264 cm⁻¹ (kinetic energy 62% O and 33% Ca), 0.51 from that at 188 cm⁻¹ (58% O and 36% Ca) and 0.39 from that at 243 cm⁻¹ (48% O and 44% Ca). The lowest vibration that adds 0.1 or more is at 122 cm⁻¹ (77% O and 14% Ca), and adds 0.19. The polar vibrations' mean frequency, weighted by what each adds and taken over inverse squares, is 238 cm⁻¹. That leaves out those under 122 cm⁻¹, which together add only 0.08.", "The lowest optical vibration's kinetic energy is 54% O and 40% Ca, and the highest one's 74% B and 26% O.", "The structure's symmetry forbids piezoelectricity.", "The remaining notes are on the crystal's structure and ground state.", "The crystal lies 5 meV per atom above another structure of this formula, a measured one (COD 9017592) in space group P2_1/c too but with its atoms arranged differently."]}, "run_times": {"this_property": ["r²SCAN DFPT Γ-point phonons, permittivity and Born charges with their ground state (36 atoms, 24 k-points, further k-points of its own for the field's response): 1.9 min on 16 vCPUs (Intel Xeon)."]}}